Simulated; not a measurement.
{"formula": "Mn3Si", "space_group": "Fm-3m", "property": "relaxed structure and ground state", "method": {"name": "PBE", "program": "dft", "in_general": "The crystal is relaxed with density functional theory in a plane-wave PAW code, using PBE, a GGA functional, with spin. DFT starts from a learned potential's guess (PET-MAD or PET-OMat) where that lies near the starting structure, and from the starting structure too where the guess goes far. A few collinear magnetic orders are tried wherever a moment survives, and the relaxation keeps the starting symmetry unless such an order lowers it. All this is at 0 K, for perfectly ordered crystals, without zero-point energy, spin–orbit coupling, a Hubbard U or long-range dispersion forces."}, "caution": "Some of these results are doubtful; see the notes after them.", "values": {"volume_Å3_per_atom": 11.23, "density_g_per_cm3": 7.13, "formation_energy_eV_per_atom": -0.306, "band_gap_eV": 0.0, "magnetic_order": "ferrimagnetic", "net_spin_moment_μB_per_formula_unit": 1.01, "largest_atomic_spin_moment_μB": 2.43}, "structure": {"cell": {"a": 5.642}, "sites": [["Mn", "4a", 0, 0, 0], ["Mn", "8c", 0.25, 0.25, 0.25], ["Si", "4b", 0.5, 0.5, 0.5]], "relaxed_in": "PBE", "starting_structure": "a measured one from the Crystallography Open Database", "before_relaxation": {"space_group": "Fm-3m", "cell": {"a": 5.722}, "sites": [["Mn", "4a", 0, 0, 0], ["Mn", "8c", 0.25, 0.25, 0.25], ["Si", "4b", 0.5, 0.5, 0.5]]}}, "measured": ["Measured at an unlisted temperature: a = 5.722 Å (Acta Chemica Scandinavica, 1960; COD 9015794). The relaxed volume is 4.1% smaller."], "notes_on_the_results": {"notes": ["Relaxed Mn₃Si: space group Fm-3m, 4 atoms in the primitive cell, 11.23 Å³ per atom, 7.13 g/cm³", "Neighbours: Mn1 has 8 Mn at 2.44 Å and 6 Si at 2.82 Å. Mn2 has 10 Mn (4 at 2.44 and 6 at 2.82 Å) and 4 Si at 2.44 Å. Si has 14 Mn (8 at 2.44 and 6 at 2.82 Å). The shortest Si–Si distance is 3.99 Å.", "Formation energy: −0.306 eV per atom, from α-Mn (space group I-43m, taken as ferrimagnetic, unlike the real metal) and Si (space group Fd-3m).", "Magnetism: undecided, since the lowest states are too close to rank with confidence. One has opposed spins and no net moment, and the results here are for another, which is ferrimagnetic, with a net moment of 1.01 μB per formula unit (μ₀M = 0.263 T). Spins are opposed in all of the Mn1–Mn2 pairs at 2.44 Å and in none of the Mn2–Mn2 pairs at 2.82 Å. The moments within atomic spheres, whose radii are about 0.4 of each atom's shortest bond and so grow with it, are Mn1 2.43, Mn2 −0.75, Si 0.04 μB.", "This is the lowest state found from 14 collinear starts. On the structure relaxed from parallel spins, rougher runs with fewer k-points give the states these energies in meV per Mn, by the share of Mn1–Mn1 pairs that are opposed: parallel on Mn1 with Mn2 opposed, 0; half at 3.99 Å and 2/3 at 5.64 Å, +2.4; half at 3.99 Å and all at 5.64 Å, +4.7; 2/3 at 3.99 Å and none at 5.64 Å, +13.5. With each relaxed and with the full k-points, the best other state whose large spins aren't parallel lies 0.2 meV per Mn higher. The list leaves out the state without moments, which lies at +161.", "By our own fit to the orders' energies, the couplings compete. So a non-collinear order, which this search leaves out, may be lower.", "Band gap (PBE): none, so it is a metal. The density of states at the Fermi level, averaged over about 0.1 eV, is 0.68 per eV per atom. Its spin polarisation is 93%, in favour of the majority spin. It isn't a half-metal: the minority spin has a gap of 0.43 eV, but the Fermi level lies 0.09 eV below it."], "on_the_method": {"caveats": ["By our own fit to the orders' energies, the couplings compete. So a non-collinear order, which this search leaves out, may be lower."]}}, "run_times": {"this_calculation": ["PBE single point, 7 runs (spin-polarised): from 2 s (4 atoms, 6×6×6 k-mesh) to 40 s (8 atoms, 432 k-points, light settings) on 4 vCPUs (AMD EPYC), summing to 1.7 min.", "PBE single point (16 atoms, 256 k-points, spin-polarised, light settings): 11 s on 16 vCPUs (AMD EPYC).", "PBE relaxation, 2 runs (4 atoms, spin-polarised): 6 s (1,024 k-points, 6 steps) and 33 s (17×17×17 k-mesh, 4 steps) on 4 vCPUs.", "PBE relaxation, 4 runs (spin-polarised): from 4 s (8 atoms, 500 k-points, 5 steps) to 13 s (16 atoms, 210 k-points, 8 steps) on 16 vCPUs (AMD EPYC), summing to 30 s.", "PBE single point, 9 runs (light settings): from 3 s (4 atoms, 9×9×9 k-mesh) to 17 s (8 atoms, 512 k-points, spin-polarised) on 4 vCPUs, summing to 69 s.", "PBE single point, 3 runs (spin-polarised): from 8 s (8 atoms, 3,456 k-points) to 22 s (16 atoms, 1,728 k-points) on 16 vCPUs (AMD EPYC), summing to 39 s.", "PBE single point with band energies, 3 runs (4 atoms, 6,912 k-points, spin-polarised): from 8 s (bands at 12 k-points) to 10 s (bands at 177 k-points) on 4 vCPUs (AMD EPYC), summing to 26 s.", "Together these used 37 vCPU-minutes."]}}